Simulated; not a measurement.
{"formula": "C12H8Br2CuN4Se2", "space_group": "P-1", "property": "relaxed structure and formation energy", "method": {"name": "r²SCAN+rVV10", "program": "dft", "known_error": "On molecular and organic crystals with hydrogen in our tests, none with a Hubbard U, it put 14 formation energies 0.1 eV per atom below their measured enthalpies, and made volumes 5% too small, on average. Its competing phases and elements may have used any of our builds. Put on one zero, their energies agreed within 0.13 meV per atom in nine of ten, but about one magnetic run in fifty ended in another state."}, "notes": ["The hull is built from a list of measured and predicted phases of these elements, in the same method. Most of those were relaxed by a learned potential and then loosely by DFT, which in a few left the potential's cell as it was.", "In our tests the cohesive energies of 22 transition metals missed by 0.4 eV per atom on average, and a compound carries its elements' errors in proportion.", "The formation energy leaves out zero-point energy, which matters with so much hydrogen.", "The cohesive energy is relative to free atoms, and not to free molecules.", "An organic compound can lie far above the hull and still keep, since its bonds change only over high barriers.", "The groups are judged by their atoms' distances, and leave out bonds to metals.", "A label such as C1 counts that element's sites, in the structure's order.", "Our list of phases has no other structure of this formula, so none was compared.", "r²SCAN binds monovalent Cu in halides too weakly against divalent Cu and the metal, by 0.3 to 0.5 eV for each Cu atom in our tests against measurement. So it makes the real CuCl, CuBr and CuI unstable, and halides with less Cu too stable.", "Without a U, the gap in r²SCAN+rVV10 of a compound with moments on an open d shell can be several times too narrow.", "r²SCAN+rVV10 can choose the wrong magnetic order, or give one to a crystal that really has none."], "caution": "Some of these results are doubtful; see the notes after them.", "structure": {"cell": {"a": 8.284, "b": 9.558, "c": 10.189, "alpha": 94.29, "beta": 110.14, "gamma": 103.34}, "sites": [["Cu", "2i", 0.2392, 0.0356, 0.0281], ["C", "2i", 0.1323, 0.4702, 0.67], ["C", "2i", 0.1397, 0.4651, 0.8112], ["C", "2i", 0.1547, 0.3581, 0.5931], ["C", "2i", 0.1705, 0.3492, 0.877], ["C", "2i", 0.1844, 0.2347, 0.6571], ["C", "2i", 0.1919, 0.2294, 0.8007], ["C", "2i", 0.3089, 0.8243, 0.2334], ["C", "2i", 0.3108, 0.7949, 0.3713], ["C", "2i", 0.3467, 0.6646, 0.4171], ["C", "2i", 0.3517, 0.7262, 0.1479], ["C", "2i", 0.3835, 0.5713, 0.3301], ["C", "2i", 0.3888, 0.6035, 0.1972], ["N", "2i", 0.2071, 0.1193, 0.5924], ["N", "2i", 0.2174, 0.1058, 0.8465], ["N", "2i", 0.2694, 0.9483, 0.2017], ["N", "2i", 0.2788, 0.8956, 0.4487], ["H", "2i", 0.1105, 0.5664, 0.6247], ["H", "2i", 0.1208, 0.5569, 0.8676], ["H", "2i", 0.1516, 0.36, 0.486], ["H", "2i", 0.1759, 0.3462, 0.984], ["H", "2i", 0.3469, 0.6448, 0.5205], ["H", "2i", 0.3583, 0.7502, 0.0473], ["H", "2i", 0.4115, 0.4708, 0.3617], ["H", "2i", 0.4256, 0.5285, 0.1348], ["Se", "2i", 0.2396, 0.0394, 0.3509], ["Se", "2i", 0.2361, 0.9887, 0.7068], ["Br", "2i", 0.0044, 0.8121, 0.8904], ["Br", "2i", 0.4981, 0.2395, 0.1567]], "relaxed_in": "r²SCAN+rVV10", "before_relaxation": {"source": "a measured one from the Crystallography Open Database", "space_group": "P-1", "cell": {"a": 8.341, "b": 9.585, "c": 10.291, "alpha": 94.63, "beta": 109.64, "gamma": 102.69}, "sites": [["Cu", "2i", 0.2368, 0.0395, 0.0308], ["C", "2i", 0.131, 0.4731, 0.6737], ["C", "2i", 0.1379, 0.4682, 0.8146], ["C", "2i", 0.1528, 0.3615, 0.5978], ["C", "2i", 0.1675, 0.3526, 0.879], ["C", "2i", 0.1815, 0.2372, 0.6607], ["C", "2i", 0.1892, 0.2321, 0.8024], ["C", "2i", 0.3107, 0.8273, 0.2359], ["C", "2i", 0.314, 0.7985, 0.3725], ["C", "2i", 0.3528, 0.6689, 0.4183], ["C", "2i", 0.3543, 0.7288, 0.1502], ["C", "2i", 0.3898, 0.5758, 0.332], ["C", "2i", 0.3929, 0.6073, 0.1989], ["N", "2i", 0.2051, 0.1224, 0.5956], ["N", "2i", 0.2157, 0.1093, 0.8482], ["N", "2i", 0.2691, 0.95, 0.2045], ["N", "2i", 0.2796, 0.8981, 0.4499], ["H", "2i", 0.1112, 0.5544, 0.634], ["H", "2i", 0.1216, 0.5465, 0.8635], ["H", "2i", 0.1491, 0.3657, 0.5069], ["H", "2i", 0.1733, 0.3524, 0.9708], ["H", "2i", 0.3529, 0.6485, 0.5052], ["H", "2i", 0.3563, 0.7469, 0.0632], ["H", "2i", 0.4134, 0.4903, 0.3599], ["H", "2i", 0.4223, 0.5428, 0.144], ["Se", "2i", 0.2363, 0.0397, 0.3516], ["Se", "2i", 0.2358, 0.993, 0.7097], ["Br", "2i", 0.0082, 0.8195, 0.897], ["Br", "2i", 0.4937, 0.2357, 0.1537]]}}, "values": {"formation_energy_eV_per_atom": 0.065, "energy_above_hull_meV_per_atom": 331, "cohesive_energy_eV_per_atom": 4.86, "band_gap_eV": 1.25, "gap_is_direct": false, "least_direct_gap_eV": 1.3, "density_g_per_cm3": 2.7, "volume_Å3_per_atom": 12.52, "magnetic_order": "antiferromagnetic", "kind_of_order_is_decided_in_this_method": false, "net_moment_μB_per_formula_unit": 0.0, "covalent_groups_of_non_metals_per_formula_unit": {"C6H4N2Se": 2}, "dimensions_of_bonding": 0, "is_polar": false, "nearest_neighbours_Å": {"C–H": 1.08, "C–N": 1.33, "N–Se": 1.77, "Cu–N": 1.97, "Cu–Br": 2.42}, "neighbours": {"Cu": "2 N at 1.97 and 1.98 Å (174° apart) and 3 Br (1 at 2.42, 1 at 2.46 and 1 at 3.03 Å) [CuN₂Br₃ square pyramid]", "C1, C2, C3, C4, C9, C10, C11 and C12": "1 H at 1.08 to 1.09 Å and 2 C at 1.36 to 1.42 Å (C–C–C 118 to 122°)", "C5, C6, C7 and C8": "1 N at 1.33 to 1.34 Å and 2 C at 1.42 to 1.45 Å", "N1 and N4": "1 C at 1.33 Å and 1 Se at 1.77 to 1.78 Å (C–N–Se 109°)", "N2 and N3": "1 C at 1.33 to 1.34 Å, 1 Se at 1.81 to 1.82 Å and 1 Cu at 1.97 to 1.98 Å", "H1, H2, H3, H4, H5, H6, H7 and H8": "1 C at 1.08 to 1.09 Å", "Se1 and Se2": "2 N at 1.77 to 1.82 Å (92° apart)", "Br1": "2 Cu at 2.46 and 3.03 Å (84° apart)", "Br2": "1 Cu at 2.42 Å"}, "shortest_distances_of_other_pairs_Å": {"Cu–C": 3.02, "Cu–Se": 3.26, "Cu–Cu": 3.69}, "lowest_mixture_of_other_formulas": [{"formula": "NH4Br", "space_group": "P-43m", "share_of_atoms": 0.414, "formation_energy_eV_per_atom": -0.6, "structure_is_from": "the Materials Project"}, {"formula": "C", "share_of_atoms": 0.414}, {"formula": "CuSe2", "space_group": "Pnnm", "share_of_atoms": 0.103, "formation_energy_eV_per_atom": -0.147, "structure_is_from": "the Materials Project"}, {"formula": "N2", "space_group": "P4_2/mnm", "share_of_atoms": 0.069, "formation_energy_eV_per_atom": -0.047, "structure_is_from": "the Materials Project"}], "energy_above_that_mixture_meV_per_atom": 331}, "measured": ["Measured at 100 K: a = 8.341 Å, b = 9.585 Å, c = 10.291 Å, α = 94.63°, β = 109.64° and γ = 102.69° (Fun et al., Acta Crystallographica E, 2011; COD 2229225). The relaxed volume is 2.5% smaller. In the measured cell, the relaxed fractional coordinates put every atom but H within 0.09 Å of its measured place, and every H within 0.23 Å. A measured place of H is often rough, above all where it was found with X-rays, which hardly see H and put it too near the atom that it is bonded to."], "notes_on_the_results": {"notes": ["DFT reaches this structure both by itself and after a learned potential has taken the relaxation's first steps. No distortion of lower symmetry was looked for, except any that an order of spins or orbitals brings, so the crystal may be unstable against one.", "The lowest orders that were compared lie within 1 meV per magnetic atom of each other, so in this method the crystal would order only below about 10 K, if at all, unless other pairs of spins couple more strongly.", "Through its 2 N and 3 Br, Cu shares an edge with 1 Cu. That count leaves out C and Se.", "The strongest bonds, judged by their lengths, form separate Cu₂C₂₄N₈H₁₆Se₄Br₄ groups, and the shortest contact between those is H–H at 2.33 Å. Between atoms other than H it is N–Se at 2.64 Å.", "The formation energy is relative to fcc Cu, graphite, N₂ molecules, H₂ molecules, trigonal Se and solid Br₂.", "The magnetic order is undecided, since the lowest states are too close to rank with confidence.", "The gap depends on the order: in r²SCAN+rVV10 and on the same k-points, another state, with a net moment of 1.0 μB per formula unit, has a gap that is 0.05 eV narrower.", "The band gap is indirect, from a point near k = (0.13, −0.38, 0) to the zone-boundary point k = (0, 0, 0.5). The least direct gap lies at Γ. Here k is in the reciprocal axes of the conventional cell."]}, "run_times": {"relaxation_and_ground_state": ["The learned potential PET-MAD, first guess at the structure, which DFT may not use (58 atoms): 36 s on 4 vCPUs (Intel Xeon).", "r²SCAN+rVV10 single point, 25 runs: from 4 s (58 atoms, 12 k-points, light settings) to 45 s (116 atoms, 6 k-points, spin-polarised, light settings) on 16 vCPUs, summing to 9.7 min.", "r²SCAN+rVV10 relaxation, 7 runs (spin-polarised): from 40 s (58 atoms, 12 k-points, 12 steps) to 3.1 min (58 atoms, 72 k-points, 2 steps) on 16 vCPUs, summing to 15 min.", "r²SCAN+rVV10 single point with band energies, 2 runs (58 atoms, 72 k-points, spin-polarised): 5.2 min (bands at 51 k-points) and 5.5 min (bands at 70 k-points) on 16 vCPUs (Intel Xeon).", "Together these used 9.4 vCPU-hours."]}}